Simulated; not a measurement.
{"formula": "KLiNpTe3", "space_group": "P2_1/m", "property": "Bader charges", "method": {"name": "r²SCAN+rVV10, with Bader's analysis of the density", "program": "our DFT code", "known_error": "In our tests on over 100 crystals, our DFT code's and VASP's mean charges of an element differed by 0.01 e in the median, and by about 0.3 e at most, in perchlorates, where our DFT code's match a calculation with all the electrons."}, "notes": ["Sites are numbered by element in the order of the structure's list, and are given only where an element's atoms differ by 0.05 e or more.", "A Bader charge is not an oxidation state: in a salt it's usually smaller, and in an alloy it also counts how the atoms share the space.", "Our own script averages the atoms' charges, and gives any maximum of the density on a bond between two like atoms of a non-metal or metalloid to those atoms.", "The values leave out spin–orbit coupling.", "The remaining notes are on the crystal's structure and ground state.", "A partly filled 5f shell has several states in r²SCAN, and a calculation can end in one that is up to 0.1 eV per atom above the lowest, with another gap and another ranking of the magnetic orders.", "The ground state's moments on neptunium are the spins alone, without the orbital moments that spin–orbit coupling brings. The real moments on neptunium, and their order, may be quite different, or they may vanish.", "With moments on an open 5f shell, the gap in r²SCAN+rVV10 was typically one to two thirds of HSE06's in our tests, both without spin–orbit coupling, which may narrow them.", "r²SCAN+rVV10 can choose the wrong magnetic order, or give one to a crystal that really has none."], "caution": "The crystal's structure or ground state is in some doubt; see the notes after the results.", "values": {"mean_charges_e": {"K": 0.82, "Li": 0.87, "Np": 1.71, "Te": -1.13}, "charges_of_unlike_sites_e": {"Te1": -1.11, "Te2": -0.99, "Te3": -1.29}, "mean_basin_volumes_Å3": {"K": 22.8, "Li": 3.9, "Np": 22.4, "Te": 50.5}}, "structure": {"cell": {"a": 9.401, "b": 4.513, "c": 10.013, "beta": 105.47}, "sites": [["K", "2e", 0.2023, 0.25, 0.2528], ["Li", "2e", 0.0808, 0.25, 0.5912], ["Np", "2e", 0.6801, 0.25, 0.156], ["Te", "2e", 0.1109, 0.25, 0.8729], ["Te", "2e", 0.5443, 0.25, 0.8376], ["Te", "2e", 0.7773, 0.25, 0.4642]], "relaxed_in": "r²SCAN+rVV10", "starting_structure": "a calculated one from the Alexandria database"}, "ground_state": {"method": "r²SCAN+rVV10", "program": "our DFT code", "energy_above_hull_meV_per_atom": 45, "magnetic_order": "antiferromagnetic"}, "notes_on_the_results": {"notes": ["The remaining notes are on the crystal's structure and ground state.", "The ground state's band edges weren't searched for again with spin–orbit coupling, so its gap with that may be too wide."]}, "run_times": {"this_property": ["Our DFT code, r²SCAN+rVV10 single point with Bader charges, with its SCF unconverged (24 atoms, 48 k-points, spin-polarised): 13 min on 16 vCPUs (Intel Xeon).", "Our DFT code, r²SCAN+rVV10 single point with Bader charges (24 atoms, 48 k-points, spin-polarised): 14 min on 32 vCPUs (Intel Xeon).", "Together these used 11 vCPU-hours."]}}